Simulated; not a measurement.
{"formula": "SnSbSe4", "space_group": "P2/m", "property": "Bader charges", "method": {"name": "r²SCAN+rVV10, with Bader's analysis of the density", "program": "our DFT code", "known_error": "In our tests on over 100 crystals, our DFT code's and VASP's mean charges of an element differed by 0.01 e in the median, and by about 0.3 e at most, in perchlorates, where our DFT code's match a calculation with all the electrons."}, "notes": ["Sites are numbered by element in the order of the structure's list, and are given only where an element's atoms differ by 0.05 e or more.", "A Bader charge is not an oxidation state: in a salt it's usually smaller, and in an alloy it also counts how the atoms share the space.", "Our own script averages the atoms' charges, and gives any maximum of the density on a bond between two like atoms of a non-metal or metalloid to those atoms.", "Electrons between the atoms, as in an electride, count as an atom's unless the density has a maximum there.", "The values leave out spin–orbit coupling."], "values": {"mean_charges_e": {"Sn": 1.35, "Sb": 1.11, "Se": -0.62}, "charges_of_unlike_sites_e": {"Se1": -0.59, "Se2": -0.64}, "mean_basin_volumes_Å3": {"Sn": 16.7, "Sb": 19.7, "Se": 30.9}}, "structure": {"cell": {"a": 6.698, "b": 3.82, "c": 6.251, "beta": 91.13}, "sites": [["Sn", "1a", 0, 0, 0], ["Sb", "1e", 0.5, 0.5, 0], ["Se", "2m", 0.3307, 0, 0.2609], ["Se", "2n", 0.1557, 0.5, 0.7446]], "relaxed_in": "r²SCAN+rVV10", "starting_structure": "a calculated one from the Alexandria database"}, "ground_state": {"method": "r²SCAN+rVV10", "program": "our DFT code", "energy_above_hull_meV_per_atom": 38, "magnetic_order": "none"}, "run_times": {"this_property": ["Our DFT code, r²SCAN+rVV10 single point with Bader charges (6 atoms, 560 k-points): 15 s on 16 vCPUs (Intel Xeon)."]}}